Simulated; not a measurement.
{"formula": "Pt0.952Mo0.048S2", "space_group": "P-3m1", "property": "random alloy", "of": {"alloy": "Pt1-xMoxS2", "x": 0.048}, "method": {"name": "r²SCAN+rVV10 on a special quasirandom cell of 63 atoms, at 0 K and without the entropy of mixing; the gap is HSE06's without spin–orbit coupling, from that cell's highest filled level to its lowest empty one", "program": "The DFT code, and icet 4.0 for the arrangement", "known_error": "In our one test on a magnet of a 4d or 5d metal HSE06's gap was about 2 eV wider than the measured one, and in 44 magnetic insulators of 3d metals it missed by 0.7 eV on average."}, "notes": ["The gap is that of one small arrangement, whose outermost levels may lie on a few atoms, so it can differ in a larger cell.", "In our tests two codes' mixing energies differed by up to 1.3 meV per atom, which here would be 0.09 eV in the interaction parameter.", "Without a U, r²SCAN's gap in a compound with moments on an open d shell can be several times too narrow, or missing.", "HSE06 can hold up the moments of an open d shell, and open a false gap in a compound that is really a metal, or make a real gap far too wide.", "Spin–orbit coupling is left out, which may narrow the gap.", "The cell holds a single Mo atom, so it shows an isolated impurity and no clusters.", "The distances are means over each shared site's 6 nearest atoms.", "The formation energy is relative to fcc Pt, bcc Mo and orthorhombic S₈."], "caution": "Some of these results are doubtful; see the notes after them.", "structure": {"cell": {"a": 3.544, "c": 5.198}, "sites": [[{"Pt": 0.952, "Mo": 0.048}, "1a", 0, 0, 0], ["S", "2d", "1/3", "2/3", 0.2386]], "relaxed_in": "r²SCAN+rVV10", "starting_structure": "one between the relaxed PtS2 and MoS2, both begun in the structure of PtS2, which is a measured one from the Crystallography Open Database"}, "values": {"band_gap_eV": 1.09, "mixing_energy_meV_per_atom": 16.5, "interaction_parameter_eV_per_shared_site": 1.089, "formation_energy_eV_per_atom": -0.439, "net_spin_moment_μB_per_atom": 0.03, "mean_sizes_of_spin_moments_in_atomic_spheres_μB": {"Mo": 1.25}, "density_g_per_cm3": 7.48, "volume_Å3_per_atom": 18.84, "volume_above_vegards_law_percent": 1.0, "mean_nearest_neighbour_distances_Å": {"Pt–S": 2.39, "Mo–S": 2.46}}, "ground_state": {"method": "r²SCAN+rVV10", "program": "dft", "energy_above_hull_meV_per_atom": 30}, "notes_on_the_results": {"notes": ["MoS2 keeps this space group, but differs much from PtS2 in its atoms' places or its cell's shape, and the mixing energy and Vegard's law are taken from that form.", "By a learned potential, PtS2 would distort in this structure and gain 15 meV per atom. Its energy and volume leave that out, while the alloy's cell was free to distort, so the mixing energy may be too low, and the departure from Vegard's law may be the distortion's.", "By a learned potential, MoS2 would distort in this structure and gain 77 meV per atom. Its energy and volume leave that out, while the alloy's cell was free to distort, so the mixing energy may be too low, and the departure from Vegard's law may be the distortion's.", "Among measured and predicted phases the hull is of PtS2 (P-3m1) and MoS2 (P6_3/mmc), and lies 14 meV per atom below those end members.", "Neither end member was found to have moments, and the cell was started with parallel spins on Mo. Another cell, which was started without spin, gave a mixing energy of 23.1 meV per atom, at x = 0.0476. No other start was tried, so a lower state may exist.", "One atom has most of the cell's spin, so the net moment is an isolated impurity's, and tells of no order.", "The structure is the supercell's average, in PtS2's symmetry, and the atoms lie up to 0.27 Å from its sites. A learned potential took the relaxation's first steps, and DFT finished it."]}, "run_times": {"this_property": ["r²SCAN+rVV10 single point, 3 runs (3 atoms): from 4 s (240 k-points) to 6 s (240 k-points, spin-polarised) on 4 vCPUs (AMD EPYC), summing to 15 s.", "r²SCAN+rVV10 relaxation, 3 runs (3 atoms): from 4 s (240 k-points, 7 steps) to 11 s (864 k-points, 6 steps) on 4 vCPUs (AMD EPYC), summing to 21 s.", "r²SCAN+rVV10 single point with band energies, 3 runs (3 atoms, 450 k-points): from 3 s (bands at 31 k-points) to 6 s (bands at 232 k-points) on 4 vCPUs (AMD EPYC), summing to 14 s.", "r²SCAN+rVV10+SOC single point with band energies (3 atoms, 240 k-points, bands at 12 k-points): 5 s on 4 vCPUs (AMD EPYC).", "The learned potential PET-MAD, first guess at the structure, which DFT may not use (3 atoms): 16 s on 4 vCPUs (AMD EPYC).", "r²SCAN+rVV10 single point, 8 runs: from 5 s (3 atoms, 726 k-points, light settings) to 10 s (6 atoms, 363 k-points, spin-polarised, light settings) on 4 vCPUs (AMD EPYC), summing to 55 s.", "r²SCAN+rVV10 single point, 4 runs: from 8 s (6 atoms, 432 k-points, spin-polarised, light settings) to 11 min (63 atoms, 140 k-points, spin-polarised) on 16 vCPUs (AMD EPYC), summing to 15 min.", "r²SCAN+rVV10 relaxation, 5 runs (3 atoms): from 4 s (375 k-points, 2 steps) to 14 s (245 k-points, spin-polarised, 11 steps) on 4 vCPUs (AMD EPYC), summing to 46 s.", "r²SCAN+rVV10 relaxation, 3 runs: from 12 s (3 atoms, 4,356 k-points, 7 steps) to 4.2 min (63 atoms, 36 k-points, spin-polarised, 5 steps) on 16 vCPUs (AMD EPYC), summing to 6.4 min.", "r²SCAN+rVV10 single point with band energies (3 atoms, 1,029 k-points, bands at 452 k-points): 8 s on 4 vCPUs (AMD EPYC).", "r²SCAN+rVV10 single point with band energies, 4 runs (63 atoms, 140 k-points, spin-polarised): from 9.1 min (bands at 15 k-points) to 13 min (bands at 100 k-points) on 16 vCPUs (AMD EPYC), summing to 46 min.", "The learned potential PET-OMat, relaxations of the shaken end members, with the choice of their supercell (63 atoms): 4.2 min on 4 vCPUs (AMD EPYC).", "icet and the learned potential PET-OMat, search for a special quasirandom structure, and its relaxation to start DFT from (63 atoms): 2.4 min on 4 vCPUs (AMD EPYC).", "r²SCAN+rVV10 relaxation, unconverged, 3 runs (63 atoms, 36 k-points, 6 steps): from 3.7 min to 9.3 min (spin-polarised) on 16 vCPUs, summing to 18 min.", "HSE06 single point with band energies (63 atoms, 4 k-points, bands at 3 k-points, spin-polarised): 3.3 min on 32 vCPUs (AMD EPYC).", "Together these used 25 vCPU-hours.", "Of these, the runs added for a random alloy's supercell (methods run: r²SCAN+rVV10, a learned potential, HSE06) used 25 vCPU-hours.", "A calculation may also rest on runs that weren't added for it.", "Its runs, timed or not, include those on its pure end members."]}}